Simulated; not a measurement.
{"formula": "Rb2Li2HfO4", "space_group": "C2/m", "property": "effective masses", "method": {"name": "r²SCAN without spin–orbit coupling or phonons, as the bare bands' conductivity masses, averaged over each edge's carriers at 300 K", "program": "The DFT code and BoltzTraP2 26.3.1", "known_error": "We have no test on bands as narrow as its holes', whose masses depend strongly on the functional, and whose real carriers often hop as small polarons, while in our tests the electrons' masses of 12 semiconductors were 8% off HSE06's."}, "notes": ["A carrier's mass is the harmonic mean over directions.", "The distance to the next band is the least at one k-point, among the states within 0.1 eV of the edge.", "Coordinates of k are in the reciprocal axes of the conventional cell.", "The remaining notes are on the crystal's structure and ground state.", "The gap in r²SCAN is typically 20 to 30% too narrow, by our tests."], "structure": {"cell": {"a": 12.175, "b": 3.311, "c": 6.484, "beta": 109.31}, "sites": [["Rb", "4i", 0.1418, 0, 0.5657], ["Li", "4i", 0.3187, 0, 0.0172], ["Hf", "2a", 0, 0, 0], ["O", "4i", 0.1819, 0, 0.1247], ["O", "4i", 0.4834, 0, 0.1998]], "relaxed_in": "r²SCAN", "starting_structure": "a calculated one from the Alexandria database"}, "values": {"electron_mass_mₑ": 0.82, "electron_masses_by_direction_mₑ": {"along b": 0.44, "along c": 0.82, "normal to the bc plane": 7.0}, "electron_density_of_states_mass_mₑ": 1.3, "effective_density_of_conduction_states_at_300_K_per_cm3": 3.5e+19, "conduction_bottom_at": "zone-boundary point k = (1, 0, 0)", "distance_to_the_next_conduction_band_eV": 0.96, "hole_mass_mₑ": 3.1, "hole_masses_by_direction_mₑ": {"normal to the bc plane": 1.9, "along b": 3.8, "along c": 5.5}, "hole_density_of_states_mass_mₑ": 3.3, "effective_density_of_valence_states_at_300_K_per_cm3": 1.5e+20, "valence_top_at": "zone-boundary point k = (1, 0, −0.5)", "distance_to_the_next_valence_band_eV": 0.06}, "ground_state": {"method": "r²SCAN", "program": "dft", "energy_above_hull_meV_per_atom": 24, "magnetic_order": "none"}, "run_times": {"this_property": ["r²SCAN single point with band energies (9 atoms, 80 k-points, bands at 138 k-points): 22 s on 4 vCPUs (Intel Xeon).", "r²SCAN single point with band energies, 4 runs (9 atoms, 80 k-points): from 4 s (bands at 257 k-points) to 9 s (bands at 320 k-points) on 16 vCPUs, summing to 26 s.", "BoltzTraP2, band interpolation and Boltzmann transport (9 atoms, 5 bands, 649 irreducible k-points): 15 s on 4 vCPUs (AMD EPYC).", "Together these used 9.4 vCPU-minutes."]}}